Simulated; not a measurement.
{"molecule": "AlCl2(dmae)", "what": "The cross section and rate for the ionisation of dichloro(2-dimethylaminoethoxo)aluminium by electrons, with its polarisability, in the gas", "formula": "C4H10AlCl2NO", "ligands": {"dmae": "2-dimethylaminoethoxo"}, "about": "Each species is calculated as one molecule in vacuum, in its lowest form found. Molecules are chosen to fill series, and some have never been made.", "series": ["The ions of MCl2(dmae), in the gas", "The ions of AlCl2X, in the gas"], "method": {"structure": "The lowest form found of the neutral, a singlet, from starts that the learned potential OrbMol-v2 proposed. It was relaxed in ωB97X-D3(BJ), in PySCF.", "cross_section": "The binary-encounter-Bethe (BEB) model of Kim and Rudd (Phys. Rev. A 50, 3954), a formula with no fitted constant, on the binding and kinetic energies of Hartree–Fock orbitals from PySCF 2.15.1. Those are in def2-TZVP. The level with the largest share (70%) of the orbital that ωB97X-D3(BJ)'s ion lacks is moved to ωB97M-V's vertical ionisation energy, as is any that lies above that, and the others keep Hartree–Fock's energies, which are often too deep. The rates depend strongly on those levels, so they're rougher than the peak. It's the total over all the ions that a collision gives, but leaves out excitation followed by autoionisation. Orbitals of like energies are listed together. Atoms beyond Ne have that basis uncontracted, and SBKJC core potentials, after Huo and Kim (Chem. Phys. Lett. 319, 576). Ionisation from those cores is left out.", "on_G₀W₀'s_levels": "The same sum, on ωB97X-D3(BJ)'s orbitals in that basis, with their binding energies from PySCF's G₀W₀ (density-fitted, by analytic continuation), and with no level moved. Each estimates a band of the photoelectron spectrum, without spin–orbit coupling, though beyond about 20 eV a real band often breaks up into satellites. Levels that DFT puts deeper than 40 eV only keep DFT's energies, and are marked so. A level's make-up is Löwdin's, in the free atoms' orbitals.", "dipole_and_polarisability": "ωB97M-V without its VV10 term, in PySCF, with all electrons in x2c-TZVPPall and diffuse functions. The polarisability is the electronic part alone, from the dipole in small static fields."}, "checks_against_measurements": ["On 13 measured peak cross sections of main-group molecules (etchants, CO2 and halides of Si, Ga, Ge and Sn), BEB on Hartree–Fock's levels is off by a mean of 1.54 Å² (20.6%), and it misses the limits that were set beforehand (20% in values, 50% in their differences, and 85% of those with the right sign). Its mean signed error is -9.8%, and its largest is 3.71 Å². Its differences between related molecules are 38% off, and 10 of the 11 that are clearly not zero have the right sign. On those 13, BEB on G₀W₀'s levels is off by 22.7%, and misses the limits too. On 7 more (alcohols, oxides of nitrogen and C2H2), which are too few to judge, the two are off by 12.5% and 20.6%, or 16.1% and 19.5% with a rough value for SiMe4.", "The rates, and the cross sections away from the peak, aren't checked.", "On 240 measured photoelectron bands up to 20 eV, of 50 small closed-shell molecules with no metal (matched in order), G₀W₀ is off by a mean of 0.24 eV (1.6%) and at most 1.0 eV, which passes the limit of 3% that was set beforehand. On 58 measured first bands of closed shells, many with heavy atoms, G₀W₀ is off by a mean of 0.15 eV (1.3%) and at most 0.5 eV, which passes the limit of 3% that was set beforehand. Radicals' aren't checked.", "On 16 measured polarisabilities (of hydrides, halides, three metallocenes and OsO4), ωB97M-V is off by a mean of 0.31 Å³ (3.6%), which passes the limit of 6% that was set beforehand, as do its trends. It had no case like this one, so this counts as unchecked."], "vertical_ionisation_energy_eV": {"ωB97M-V": 9.96, "PBE0-D3(BJ)": 9.58, "r²SCAN-D4": 9.28, "B2GP-PLYP-D3(BJ)": 10.08, "CCSD(T)": 10.15}, "Hartree–Fock_orbitals_[binding_eV,kinetic_eV,electrons]": [[11.4, 36.7, 2, "moved to the ionisation energy"], [11.8, 27.9, 2], [12.1, 26.2, 2], [12.1, 31.5, 4], [12.6, 44.7, 2], [13.1, 34.3, 2], [13.4, 24.3, 2], [14.6, 27.3, 2], [14.8, 36.2, 2], [15.0, 40.9, 2], [15.4, 30.9, 2], [16.2, 29.7, 2], [16.6, 37.0, 4], [17.5, 32.6, 2], [18.4, 34.1, 2], [19.1, 30.0, 2], [19.8, 29.2, 2], [22.6, 39.4, 2], [24.8, 39.6, 2], [27.3, 36.6, 2], [28.1, 40.2, 2], [28.7, 14.7, 4], [35.0, 54.0, 2], [36.3, 60.0, 2], [307.3, 436.0, 8], [425.7, 601.9, 2], [558.4, 794.4, 2]], "BEB_cross_section_Å²": {"10 eV": 0.00478, "12 eV": 0.272, "15 eV": 2.1, "20 eV": 6.55, "30 eV": 13.6, "50 eV": 19.8, "70 eV": 21.3, "100 eV": 20.9, "200 eV": 16.7, "500 eV": 9.86, "1000 eV": 5.98}, "its_peak": {"eV": 78, "Å²": 21.4}, "BEB_rate_coefficient_for_Maxwellian_electrons_m³_per_s": {"kT = 2 eV": {"value": 3.1e-16, "with_the_methods'_highest_and_lowest_ionisation_energies": [3e-16, 3.7e-16]}, "kT = 3 eV": {"value": 3e-15, "with_the_methods'_highest_and_lowest_ionisation_energies": [3e-15, 3.3e-15]}, "kT = 5 eV": {"value": 2.3e-14, "with_the_methods'_highest_and_lowest_ionisation_energies": [2.3e-14, 2.4e-14]}, "kT = 10 eV": {"value": 1.3e-13, "with_the_methods'_highest_and_lowest_ionisation_energies": [1.3e-13, 1.4e-13]}}, "on_G₀W₀'s_levels": {"G₀W₀_levels_[binding_eV,kinetic_eV,electrons,make-up]": [[10.3, 49.6, 2, "58% O 2p, 22% Cl 3p"], [11.1, 28.4, 2, "83% Cl 3p"], [11.1, 50.8, 2, "55% O 2p, 21% Cl 3p"], [11.4, 26.4, 4, "84% Cl 3p"], [11.7, 27.0, 2, "80% Cl 3p"], [12.2, 33.9, 2, "31% N 2p, 27% Cl 3p"], [12.7, 23.7, 2, "84% Cl 3p"], [13.7, 32.4, 2, "33% Cl 3p, 24% C 2p"], [13.8, 32.8, 2, "34% C 2p, 24% Cl 3p"], [14.0, 40.2, 2, "48% C 2p"], [14.5, 31.3, 2, "56% C 2p, 37% H 1s"], [15.2, 30.8, 2, "55% C 2p, 32% H 1s"], [15.4, 35.6, 4, "46% C 2p, 21% H 1s"], [16.2, 32.4, 2, "52% C 2p, 22% H 1s"], [17.1, 35.1, 2, "46% C 2p"], [17.7, 30.7, 2, "51% C 2p, 21% H 1s"], [18.1, 28.9, 2, "43% C 2p, 27% N 2p"], [20.3, 40.6, 2, "28% H 1s, 23% C 2p"], [22.1, 40.7, 2, "32% C 2s, 28% H 1s"], [24.2, 37.3, 2, "45% C 2s, 28% H 1s"], [24.3, 15.3, 4, "80% Cl 3s"], [24.6, 41.2, 2, "43% C 2s"], [30.0, 61.4, 2, "37% O 2s, 21% N 2s"], [30.9, 52.7, 2, "24% O 2s, 24% N 2s"], [281.2, 435.5, 8, "99% C 1s", "DFT's"], [394.5, 601.4, 2, "100% N 1s", "DFT's"], [522.0, 793.8, 2, "100% O 1s", "DFT's"]], "BEB_cross_section_Å²": {"12 eV": 0.482, "15 eV": 2.94, "20 eV": 8.22, "30 eV": 16.1, "50 eV": 22.6, "70 eV": 24.0, "100 eV": 23.4, "200 eV": 18.5, "500 eV": 10.8, "1000 eV": 6.54}, "its_peak": {"eV": 74, "Å²": 24.1}, "BEB_rate_coefficient_for_Maxwellian_electrons_m³_per_s": {"kT = 2 eV": 4.2e-16, "kT = 3 eV": 4e-15, "kT = 5 eV": 2.9e-14, "kT = 10 eV": 1.6e-13}, "agreement": "Its first level, at 10.31 eV, is 4% above ωB97M-V's vertical ionisation energy. Its peak is 13% above that on Hartree–Fock's levels, and its rate at kT = 3 eV is 31% above theirs."}, "in_ωB97M-V": {"dipole_moment_D": 6.77, "mean_polarisability_Å³": 15.8}, "atoms_in_ωB97X-D3(BJ)_Å": "Al 0.000 0.000 0.000; Cl 0.333 0.006 -2.084; Cl 1.746 0.372 1.142; O -1.134 -1.127 0.659; C -2.171 -0.546 1.401; C -1.857 0.936 1.660; N -1.247 1.513 0.429; C -0.613 2.817 0.696; C -2.253 1.648 -0.649; H -2.295 -1.052 2.375; H -3.135 -0.647 0.865; H -2.747 1.518 1.958; H -1.099 1.018 2.454; H 0.134 2.704 1.491; H -0.104 3.162 -0.215; H -1.371 3.559 0.995; H -1.768 2.059 -1.543; H -3.067 2.316 -0.323; H -2.663 0.663 -0.906", "run_times": ["ωB97X-D3(BJ) relaxations of a neutral species, with its vibrations, and its single points in four functionals and with spin–orbit coupling, and its ions at that structure, its Hartree–Fock orbitals and its dipole in small fields, in PySCF (19 atoms): 1,505 s on 8 vCPUs (AMD EPYC).", "ωB97X-D3(BJ) single points of a neutral and its cation, with the neutral's Hartree–Fock orbitals and G0W0 levels, in PySCF (19 atoms): 248 s on 8 vCPUs (AMD EPYC)."]}